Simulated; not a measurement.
{"formula": "KOH", "space_group": "Cmc2_1", "property": "spin–orbit splittings at the band edges", "method": {"name": "r²SCAN with spin–orbit coupling", "program": "dft", "known_error": "In our tests on 11 semiconductors with no atom heavier than tellurium, r²SCAN's split-off energies were typically 5% under the measured ones (in Carrier and Wei, arXiv:cond-mat/0403409), while its gaps are usually too narrow, and its spin splittings have had only one test against measurement (Sakano et al., arXiv:1205.3005)."}, "notes": ["The bands, and so the gap, were made self-consistent with spin–orbit coupling, with no atom moved.", "Coordinates of k are in the reciprocal axes of the conventional cell.", "The remaining notes are on the crystal's structure and ground state.", "The gap in r²SCAN is typically 20 to 30% too narrow, by our tests."], "structure": {"cell": {"a": 3.922, "b": 10.479, "c": 3.966}, "sites": [["K", "4a", 0, 0.1398, 0], ["O", "4a", 0, 0.3945, 0.0205], ["H", "4a", 0, 0.4659, 0.864]], "relaxed_in": "r²SCAN", "starting_structure": "a calculated one from the Alexandria database"}, "values": {"r²SCAN_gap_without_the_coupling_eV": 4.56, "r²SCAN_gap_with_the_coupling_eV": 4.56, "valence_top_at": "zone-boundary point k = (0, 1, 0)", "conduction_bottom_at": "Γ", "valence_spin_splitting_meV": 0, "valence_spin_splitting_coefficient_α_eV_Å": "under 0.05", "conduction_spin_splitting_meV": 0, "conduction_spin_splitting_coefficient_α_eV_Å": "under 0.05"}, "ground_state": {"method": "r²SCAN", "program": "dft", "energy_above_hull_meV_per_atom": 0, "magnetic_order": "none"}, "notes_on_the_results": {"notes": ["Without the coupling, neither edge is a threefold level that lies clear of the other bands, so no split-off energy is given.", "Spins at the valence edge: the band's two branches lie within 1 meV of each other. Near the zone-boundary point k = (0, 1, 0) they have no splitting that is linear in k, or one with a coefficient under 0.05 eV Å. The fit gives about 0.009, which is too small to be resolved here.", "Spins at the conduction edge: the band's two branches lie within 1 meV of each other. Near Γ they have no splitting that is linear in k, or one with a coefficient under 0.05 eV Å."]}, "run_times": {"this_property": ["r²SCAN+SOC single point with band energies (6 atoms, 120 k-points, with a search for the band edges over many further k-points): 8 s on 16 vCPUs (Intel Xeon)."]}}